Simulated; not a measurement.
{"material": "P6₃/mmc WS₂(0001) on Fdd2 PdF₄(100)", "family": "junctions of semiconductors and insulators", "design": {"substrate": "PdF4", "film": "WS2", "fit": 1}, "method": "One abrupt interface between two stoichiometric slabs in vacuum, at 0 K, with the film strained to the substrate. Indices are on the axes of each space group's standard setting. Each crystal was relaxed beforehand in r²SCAN+rVV10 in VASP. The learned potential PET-MAD ranked its faces and endings, and with D3 chose the arrangement, and but for magnetic metals and some other magnets set the film's thinning and inner displacements and each slab's far face, which DFT holds as they are. r²SCAN+rVV10 in our DFT code (PAW, 480 eV, dipole correction) relaxed up to 6 Å on each side of the interface, and the same atoms of each slab alone, for up to three pairs of endings. The values are those of the pair with the highest work of separation less the cost of its two cuts, which is the potential's less what the bare slabs gain in DFT. Band edges are those of the unstrained bulk crystals in HSE06, plus any spin–orbit shift from r²SCAN in VASP, lined up by the atoms' potentials in each slab's middle, and followed to the interface along any field there.", "check_against_measurements": {"summary": "The valence offsets were compared with published measurements on 103 pairs, whatever face was measured, and the conduction offsets on 40, many of them derived from measured gaps. They were 0.91 and 0.93 eV off (root mean square). Half of the valence offsets were within 0.38 eV, but 19 missed by over 1 eV, and the worst by 3.9 eV. Sorted afterwards, those with a face that is said to be made neutral by a partly filled plane, or with a warning of a field, did no better than predicting no change, and those with a gap of over 6 eV were about 1.2 eV off. The work and the dipole are unchecked. About a fifth of the library was added after this comparison: most of its magnets, ordered alloys and semimetals, every crystal of over 24 atoms, and those with Pr, Nd or a noble gas.", "properties": {"valence offset": {"bar": "missed, with a mean error in a change of 0.92 eV, against a bar of 0.35 and 1.76 for predicting no change", "least_change_taken_as_resolved": "0.95 eV"}, "conduction offset": {"bar": "missed, with a mean error in a change of 0.70 eV, against a bar of 0.35 and 1.42 for predicting no change", "least_change_taken_as_resolved": "0.95 eV"}}}, "warnings": ["Nothing tests how far the two crystals would react in time, or whether this interface could be grown. Other faces, endings or oxygen contents can give very different values."], "caution": "Some of these results are doubtful; see the notes after them.", "substrate": {"formula": "PdF4", "space_group": "Fdd2", "lattice_lengths_A": [9.1, 9.437, 5.586], "face": "(100)", "cells_in_the_ending": 1, "outer_planes_before_relaxing": "F₂, Pd at 1.2 Å, F₄ at 2.4 Å (the cut goes through a plane of F₄, and leaves it partly filled, with F₂)", "on_the_relaxed_bare_face": "each element's outermost atom lies at a depth of 0.0 Å for F and 1.4 Å for Pd", "hse06_gap_eV": 2.96, "r2scan_rvv10_gap_without_spin_orbit_coupling_eV": 1.27, "spin_orbit_coupling_included": true, "bare_ionisation_energy_eV": 12.15, "bare_electron_affinity_eV": 9.19}, "film": {"formula": "WS2", "space_group": "P6_3/mmc", "lattice_lengths_A": [3.167, 3.167, 12.419], "face": "(0001)", "cells_in_the_ending": 1, "outer_planes_before_relaxing": "S, W at 1.6 Å", "on_the_relaxed_bare_face": "each element's outermost atom lies at a depth of 0.0 Å for S and 1.6 Å for W", "note": "The lattice lengths are the unstrained crystal's, and the bare levels the strained film's.", "hse06_gap_eV": 1.5, "r2scan_rvv10_gap_without_spin_orbit_coupling_eV": 1.11, "spin_orbit_coupling_included": true, "bare_ionisation_energy_eV": 5.48, "bare_electron_affinity_eV": 3.98}, "fit": "3 cells of WS₂(0001) on 1 of PdF₄(100), with [01-10] along [01-1], in 26.4 Å² and 86 atoms; the film is strained by +1.8% and −0.7% in the plane and +0.3% along its normal", "values": {"valence_offset_eV": 1.92, "conduction_offset_eV": 0.47, "work_of_separation_J_per_m2": 0.68, "shortest_distance_across_A": 2.66, "interface_dipole_eV": -4.74, "alignment": "staggered (type II), with the lower conduction edge in PdF₄ and the higher valence edge in WS₂"}, "standard_errors": {}, "definitions": {"valence_offset_eV": "The film's valence edge less the substrate's.", "conduction_offset_eV": "The film's conduction edge less the substrate's.", "work_of_separation_J_per_m2": "The energy to part the interface into two relaxed slabs, with the film still strained.", "shortest_distance_across_A": "The shortest distance between an atom of the substrate and one of the film.", "interface_dipole_eV": "How far joining raises the film's levels against the substrate's, from where a common vacuum level puts them."}, "search": ["the learned potential PET-MAD, with D3's dispersion, relaxed 32 placings, and has a work of separation of 0.98 J/m² for this one", "PdF₄ ends, before relaxing and in one cell of its face, in F₂, Pd at 1.2 Å, F₄ at 2.4 Å (the cut goes through a plane of F₄, and leaves it partly filled, with F₂)", "WS₂ ends, before relaxing and in one cell of its face, in S, W at 1.6 Å"], "other_endings": [], "bonding": "shortest distance across 2.66 Å (S–F, the film's atom first); contacts within 1.17 times their covalent radii and 0.7 Å of both atoms' shortest: none", "structure": {"cell_A": [[5.483, 0.0, 0.0], [2.638, 4.807, 0.0], [0.0, 0.0, 60.48]], "symbols": "F F Pd F F F F Pd F F F F Pd F F F F Pd F F F F Pd F F F F Pd F F F F Pd F F F F Pd F F F F Pd F F F F Pd F F S W S S W S S W S S W S S W S S W S S W S S W S S W S S W S S W S S W S", "substrate_atoms": 50, "positions_from_the_learned_potential_A": [[3.43, 1.44, 6.7], [4.72, 3.71, 7.05], [4.27, 2.28, 8.11], [4.05, 0.61, 9.21], [2.72, 3.0, 8.78], [1.33, 0.6, 9.37], [5.39, 3.05, 9.56], [2.7, 0.01, 10.46], [6.82, 4.04, 11.57], [2.75, 1.61, 11.39], [5.5, 1.57, 11.72], [4.07, 4.04, 11.71], [5.44, 0.07, 12.78], [2.62, 3.17, 13.84], [4.08, 0.74, 13.84], [5.4, 3.14, 14.0], [1.3, 0.77, 14.0], [6.76, 2.48, 15.06], [2.76, 1.63, 16.12], [6.83, 3.99, 16.12], [4.09, 3.99, 16.27], [5.5, 1.63, 16.27], [4.02, 2.48, 17.33], [4.04, 0.77, 18.39], [2.66, 3.14, 18.39], [1.34, 0.74, 18.55], [5.36, 3.17, 18.55], [2.7, 0.07, 19.61], [6.82, 4.03, 20.67], [2.77, 1.59, 20.67], [5.51, 1.59, 20.82], [4.08, 4.03, 20.82], [5.44, 0.07, 21.88], [2.62, 3.17, 22.94], [4.08, 0.74, 22.94], [5.4, 3.14, 23.1], [1.3, 0.77, 23.1], [6.74, 2.48, 24.16], [2.63, 1.74, 25.45], [6.78, 3.99, 25.21], [4.07, 4.11, 25.93], [5.36, 1.67, 25.29], [4.08, 2.39, 26.62], [4.11, 0.47, 27.22], [2.94, 3.0, 28.11], [5.21, 4.8, 29.41], [5.69, 2.67, 27.71], [6.76, 4.02, 28.71], [5.15, 0.35, 29.78], [6.76, 2.77, 30.13], [7.04, 2.87, 53.78], [2.5, 1.27, 52.22], [7.04, 2.87, 50.66], [2.5, 1.26, 47.61], [7.04, 2.86, 46.05], [2.5, 1.26, 44.49], [7.04, 2.86, 41.38], [2.5, 1.26, 39.82], [7.04, 2.86, 38.27], [0.73, 1.22, 35.27], [5.28, 2.82, 33.71], [0.74, 1.22, 32.16], [4.33, 1.26, 53.78], [7.91, 4.47, 52.22], [4.33, 1.26, 50.66], [7.92, 4.46, 47.61], [4.33, 1.25, 46.05], [7.92, 4.46, 44.49], [4.33, 1.25, 41.38], [7.92, 4.46, 39.82], [4.33, 1.25, 38.27], [6.15, 4.43, 35.27], [2.57, 1.22, 33.71], [6.15, 4.43, 32.17], [4.26, 4.47, 53.78], [5.2, 2.87, 52.22], [4.26, 4.47, 50.66], [5.21, 2.86, 47.61], [4.26, 4.46, 46.05], [5.21, 2.86, 44.49], [4.26, 4.46, 41.38], [5.21, 2.86, 39.82], [4.27, 4.46, 38.27], [3.44, 2.83, 35.26], [2.5, 4.42, 33.71], [3.45, 2.82, 32.15]], "relaxed_positions_A": [[3.43, 1.44, 6.7], [4.72, 3.71, 7.05], [4.27, 2.28, 8.11], [4.05, 0.61, 9.21], [2.72, 3.0, 8.78], [1.33, 0.6, 9.37], [5.39, 3.05, 9.56], [2.7, 0.01, 10.46], [6.82, 4.04, 11.57], [2.75, 1.61, 11.39], [5.5, 1.57, 11.72], [4.07, 4.04, 11.71], [5.44, 0.07, 12.78], [2.62, 3.17, 13.84], [4.08, 0.74, 13.84], [5.4, 3.14, 14.0], [1.3, 0.77, 14.0], [6.76, 2.48, 15.06], [2.76, 1.63, 16.12], [6.83, 3.99, 16.12], [4.09, 3.99, 16.27], [5.5, 1.63, 16.27], [4.02, 2.48, 17.33], [4.04, 0.77, 18.39], [2.66, 3.14, 18.39], [1.34, 0.74, 18.55], [5.36, 3.17, 18.55], [2.7, 0.07, 19.61], [6.82, 4.03, 20.67], [2.77, 1.59, 20.67], [5.51, 1.59, 20.82], [4.08, 4.03, 20.82], [5.44, 0.07, 21.88], [2.62, 3.17, 22.94], [4.08, 0.74, 22.94], [5.4, 3.14, 23.1], [1.3, 0.77, 23.1], [6.75, 2.47, 24.16], [2.66, 1.71, 25.37], [6.8, 3.98, 25.22], [4.09, 4.08, 25.88], [5.4, 1.64, 25.28], [4.08, 2.37, 26.58], [4.08, 0.48, 27.2], [2.91, 2.98, 28.05], [5.23, 4.8, 29.4], [5.67, 2.66, 27.71], [6.75, 4.0, 28.7], [5.21, 0.32, 29.71], [6.76, 2.73, 30.07], [7.07, 2.88, 53.9], [2.53, 1.28, 52.35], [7.07, 2.88, 50.79], [2.54, 1.27, 47.74], [7.08, 2.87, 46.18], [2.54, 1.27, 44.62], [7.08, 2.87, 41.51], [2.54, 1.27, 39.95], [7.08, 2.87, 38.4], [0.76, 1.23, 35.29], [5.3, 2.83, 33.74], [0.76, 1.23, 32.2], [4.36, 1.28, 53.9], [7.95, 4.49, 52.35], [4.36, 1.28, 50.79], [7.95, 4.48, 47.74], [4.37, 1.27, 46.18], [7.95, 4.48, 44.62], [4.37, 1.27, 41.51], [7.95, 4.48, 39.95], [4.37, 1.27, 38.4], [6.17, 4.44, 35.29], [2.59, 1.23, 33.74], [6.17, 4.44, 32.2], [4.3, 4.48, 53.9], [5.24, 2.88, 52.35], [4.3, 4.48, 50.79], [5.25, 2.87, 47.74], [4.3, 4.47, 46.18], [5.25, 2.87, 44.62], [4.3, 4.47, 41.51], [5.25, 2.87, 39.95], [4.3, 4.47, 38.4], [3.47, 2.84, 35.29], [2.52, 4.43, 33.74], [3.47, 2.84, 32.18]], "largest_force_eV_per_A": 0.015}, "notes_on_the_results": {"warnings": ["Alone, the slab of PdF₄ has states deep in its gap, as a face that isn't fully reconstructed does. Its bare levels, the dipole and the work may therefore be far from a real surface's, and so may the line-up where the crystals hardly bond.", "The joined cell has next to no gap in r²SCAN, so the offsets depend on how the states there are filled.", "The joined cell has rearranged, moving an atom of F in PdF₄ by 3.0 Å and an atom of S in WS₂ by 1.8 Å, and another search could end elsewhere.", "Alone, the slab of PdF₄ has rearranged, moving an atom of F by 2.1 Å. Its bare levels are that slab's, and the work is measured against it.", "The calculated cell of PdF₄ differs in shape from its measured one by over 5%, so the fit and the strains may not be the real crystal's.", "Alone, the slab of WS₂ has rearranged, moving an atom of W by 1.8 Å, much as in the joined cell. Its bare levels are that slab's, and the work is measured against it."]}, "run_times": ["structure search with the learned potential PET-MAD and D3 (86 atoms): 187 s on 16 vCPUs (Intel Xeon).", "r²SCAN+rVV10 potentials and edges of a bulk crystal in our DFT code, 2 runs (6 to 10 atoms): 7 to 9 s each on 16 vCPUs (AMD EPYC).", "HSE06 band edges of a bulk crystal in our DFT code, 2 runs (6 to 10 atoms): 10 to 19 s each on 16 vCPUs (AMD EPYC, Intel Xeon).", "r²SCAN+rVV10 relaxation of a slab in our DFT code, 3 runs (36 to 86 atoms): 67 to 441 s each on 16 vCPUs (Intel Xeon).", "r²SCAN+rVV10 single point of a slab in our DFT code, 3 runs (36 to 86 atoms): 45 to 205 s each on 16 vCPUs (Intel Xeon)."]}